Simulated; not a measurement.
{"material": "amorphous Y₈₁Al₁₉ oxide", "nominal_atomic_percent": {"Al": 7.6, "O": 60.0, "Y": 32.4}, "how_its_cells_were_made": "The learned potential PET-MAD-S 1.6 cooled 6 melts of about 100 atoms (starting temperature 3700 to 4200 K) at 81 to 260 K/ps, with its pressure corrected to DFT's, to 45% of their starting temperature, and then to 300 K in a few ps. VASP, in r²SCAN+rVV10 without spin, then relaxed each glass's atoms and volume at 0 K. Springs kept the hot anions from pairing. So fast a quench leaves more disorder than a real glass has, and the composition may really crystallise or unmix.", "cell": "Number 5 of 6. One cell's values scatter about the glass's.", "atoms_in_the_cell": {"Al": 8, "O": 60, "Y": 32}, "structure": {"method": "A learned potential's quench, last relaxed in r²SCAN+rVV10 by our DFT code.", "cubic_cell_side_angstrom": 11.105, "positions_angstrom": {"Al": [[6.96, 1.97, 7.08], [6.3, 8.95, 7.49], [3.56, 4.23, 7.89], [9.28, 4.79, 8.65], [5.8, 10.55, 10.27], [4.08, 11.05, 6.84], [3.05, 4.27, 2.7], [6.26, 7.81, 3.49]], "O": [[3.41, 2.92, 6.84], [10.36, 9.33, 2.59], [8.77, 7.87, 0.39], [3.4, 11.0, 1.36], [1.39, 0.54, 3.15], [6.32, 10.24, 0.84], [2.08, 9.48, 5.36], [5.94, 4.84, 0.36], [8.16, 5.16, 2.49], [5.32, 0.61, 3.66], [1.51, 2.23, 10.59], [9.82, 8.94, 7.83], [10.49, 0.67, 8.09], [6.69, 3.22, 3.68], [7.74, 5.05, 9.45], [2.1, 4.62, 0.93], [10.5, 3.4, 0.99], [3.64, 5.97, 2.61], [8.44, 0.55, 3.11], [0.13, 6.48, 2.79], [4.23, 9.72, 10.23], [5.21, 1.14, 10.32], [9.47, 6.44, 4.78], [10.42, 9.55, 5.33], [6.42, 3.55, 6.49], [3.39, 7.27, 11.08], [9.64, 3.33, 4.36], [10.53, 0.71, 1.36], [2.76, 11.07, 7.98], [7.02, 7.37, 7.16], [10.54, 5.99, 9.09], [3.93, 5.8, 7.03], [0.63, 8.09, 0.3], [1.03, 10.63, 10.27], [5.64, 0.87, 6.68], [0.3, 1.12, 5.73], [7.76, 8.68, 3.77], [4.8, 8.74, 3.68], [4.63, 9.31, 7.14], [0.63, 4.03, 6.35], [1.56, 6.49, 5.28], [6.17, 7.31, 1.77], [2.28, 8.68, 2.55], [6.11, 6.27, 4.41], [10.17, 3.3, 9.08], [7.27, 2.14, 0.88], [5.36, 6.82, 9.4], [4.88, 4.01, 9.03], [6.71, 9.73, 9.03], [8.86, 4.62, 6.98], [3.41, 0.78, 5.41], [1.55, 3.57, 3.4], [1.46, 8.07, 8.19], [8.26, 1.28, 6.08], [3.86, 4.22, 4.37], [7.66, 1.81, 8.66], [2.3, 4.9, 9.0], [9.23, 10.46, 10.31], [4.16, 3.15, 1.87], [7.43, 9.79, 6.44]], "Y": [[9.19, 7.15, 2.5], [8.61, 10.26, 1.28], [10.38, 8.29, 9.84], [7.09, 10.94, 4.63], [5.87, 4.9, 2.52], [5.01, 2.51, 5.05], [10.47, 0.18, 3.96], [5.33, 1.26, 1.61], [8.72, 2.86, 2.31], [1.92, 2.43, 5.38], [7.0, 6.69, 10.87], [10.06, 2.5, 6.82], [0.73, 8.28, 4.22], [1.79, 6.8, 1.47], [3.95, 5.17, 10.73], [10.59, 1.16, 10.2], [1.14, 2.24, 1.69], [0.56, 4.26, 10.41], [0.77, 10.19, 7.11], [8.82, 8.14, 6.0], [7.94, 4.65, 4.95], [0.05, 4.95, 4.37], [0.99, 10.04, 1.27], [4.4, 8.82, 1.27], [3.27, 10.48, 3.78], [3.81, 6.43, 4.88], [2.93, 0.56, 10.05], [1.13, 6.05, 7.45], [3.54, 8.17, 8.93], [6.61, 3.01, 10.15], [8.56, 10.78, 8.16], [6.2, 5.51, 7.78]]}}, "density": {"method": "The volume that VASP's r²SCAN+rVV10 gave after the learned potential's quench.", "known_error": "It was 4% from the measured density (root mean square) in 45 oxide glasses and dense films.", "g_per_cm3": 4.87}, "thermal_conductivity": {"method": "Calculated by the harmonic theory of Allen and Feldman, in r²SCAN+rVV10 without spin, by our plane-wave PAW DFT code. That relaxed the cell's atoms again at its volume, to 0.003 eV/Å, and found its force constants by perturbation theory, at 500 eV and Γ. They were interpolated to 4×4×4 wavevectors, with the long-ranged forces of the Born charges. A mode's diffusivity sums its couplings to the others by the heat flux, and we gave that sum's delta function a Gaussian's standard deviation of 1.1 meV, which is four spacings of the lower half of the modes. The modes have Bose–Einstein statistics, and the structure is frozen at every temperature. Anharmonicity, the long free paths of sound waves, any electrons' heat and a film's interfaces are left out.", "known_error": "It usually reads low, and it failed its check on films. For about 55 bulk oxide glasses at room temperature, it gave a median 0.8 of the measured value, and 0.65 to 1.1 for eight in ten. About a quarter of those were measured as diffusivities, which we multiplied by our own heat capacities. For 19 oxide and nitride films the median was 0.8 too, but that range was 0.5 to 1.6, and it predicted the changes between one laboratory's films no better than assuming none. In–Zn and In–Ga–Zn oxides read 0.45 to 0.75, and no oxide of Hf or Zr could be checked. Other temperatures are nearly unchecked, and the cold values can be much lower still, as Si₃N₄'s was at 100 K.", "at_300_k_w_per_m_k": 0.902, "along_x_y_and_z_at_300_k_w_per_m_k": [0.888, 0.864, 0.954], "by_temperature_w_per_m_k": {"100 K": 0.48, "150 K": 0.656, "200 K": 0.772, "250 K": 0.85, "300 K": 0.902, "400 K": 0.965, "500 K": 0.998, "600 K": 1.02}}, "dielectric_response": {"method": "Perturbation theory in r²SCAN+rVV10 by our DFT code, on a shifted 2×2×2 mesh, with the ions' part from the harmonic modes at Γ. One soft mode can dominate that part in a cell.", "known_error": "These weren't themselves checked against measurements. In 356 oxide cells both constants were a median 2% above those of a method in VASP, whose static constant erred by about 25% against measured oxides. That one was 1.6 to 1.8 times too high for five of nine films with much La or Zr, and only 0.4 to 0.6 of the four highest measured constants, those of Nb₂O₅, SrTa₂O₆, LaLuO₃ and a bismuth borate.", "electronic_dielectric_constant": 3.77, "static_dielectric_constant": 18.8, "mean_born_charges_e": {"Al": 2.65, "O": -2.32, "Y": 3.68}}, "notes_on_the_results": {"remarks": ["1 of the 6 melts showed Bragg peaks at first, and ended amorphous only when cooled again, faster."]}, "run_times": ["r²SCAN+rVV10 relaxation, perturbation theory with a field and Allen–Feldman sums in our DFT code (100 atoms): 490 s on 16 vCPUs (AMD EPYC)."]}